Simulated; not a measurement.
{"formula": "SrAg6Zn6", "space_group": "Immm", "property": "Bader charges", "method": {"name": "r²SCAN, with Bader's analysis of the density", "program": "our DFT code", "known_error": "In our tests on over 100 crystals, our DFT code's and VASP's mean charges of an element differed by 0.01 e in the median, and by about 0.3 e at most, in perchlorates, where our DFT code's match a calculation with all the electrons."}, "notes": ["Sites are numbered by element in the order of the structure's list, and are given only where an element's atoms differ by 0.05 e or more.", "A Bader charge is not an oxidation state: in a salt it's usually smaller, and in an alloy it also counts how the atoms share the space.", "Our own script averages the atoms' charges, and gives any maximum of the density on a bond between two like atoms of a non-metal or metalloid to those atoms.", "Electrons between the atoms, as in an electride, count as an atom's unless the density has a maximum there."], "values": {"mean_charges_e": {"Sr": 1.38, "Ag": -0.28, "Zn": 0.05}, "charges_of_unlike_sites_e": {"Ag1": -0.23, "Ag2": -0.37, "Ag3": -0.25}, "mean_basin_volumes_Å3": {"Sr": 17.8, "Ag": 19.4, "Zn": 14.9}}, "structure": {"cell": {"a": 5.152, "b": 9.264, "c": 9.376}, "sites": [["Sr", "2a", 0, 0, 0], ["Ag", "4g", 0, 0.3512, 0], ["Ag", "4h", 0, 0.2903, 0.5], ["Ag", "4i", 0, 0, 0.3496], ["Zn", "4j", 0.5, 0, 0.2323], ["Zn", "8k", 0.25, 0.25, 0.25]], "relaxed_in": "r²SCAN", "starting_structure": "a calculated one from the Alexandria database"}, "ground_state": {"method": "r²SCAN", "program": "our DFT code", "energy_above_hull_meV_per_atom": 15, "magnetic_order": "none"}, "run_times": {"this_property": ["Our DFT code, r²SCAN single point with Bader charges (13 atoms, 384 k-points): 18 s on 16 vCPUs (AMD EPYC)."]}}